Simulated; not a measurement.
{"material": "amorphous Si₇Ge₅Te₆₁Se₂₇", "family": "selector and phase-change alloys", "design": {"base": "Te", "second": "Se", "second_percent": 27, "third": "Si", "third_percent": 7, "fourth": "Ge", "fourth_percent": 5}, "nominal_atomic_percent": {"Ge": 5.0, "Se": 27.0, "Si": 7.0, "Te": 61.0}, "method": "One cell of this glass, which learned potentials quenched from the melt and DFT then relaxed. One cell's values scatter about the glass's. The melts were cooled under a load, which was chosen to bring six trial glasses near their measured densities. So fast a quench leaves more disorder than a real glass has, and the composition may really crystallise or unmix. VASP then calculated the cells in r²SCAN+rVV10 at one k-point, without spin. A learned potential proposes how the ions follow a strain or a field, and directions in which it slides are pinned. That can leave one cell's modulus a fifth too high. The moduli are Voigt's averages, an upper bound. Neighbours are counted within 0.4 Å of the sum of their covalent radii but not across four-membered rings, and their means are over the atoms. The mean bond length averages each kind of bond's median. The formation energy is from the elements' crystals and molecules, with no correction. The electrons' responses are plain r²SCAN's. The spectrum is of independent electrons on a finer mesh, with the empty bands raised by HSE06's shift. Tauc's line is fitted where α is 100,000 to 400,000 per cm. The index is at 1550 nm, from that spectrum alone. The index leaves out the defects' absorption, below the Tauc gap or under 0.25 eV in r²SCAN. A nearly gapless cell's index can be a fifth from the others'.", "check_against_measurements": {"summary": "Against measurements on chalcogenide films and glasses, this method's mean error, and its root-mean-square error in a change, were: density 3% low and 4% (32 cases, and 1 with no value); Young's modulus 14% low and 20% (32 cases); index 7% high and 11% (18 cases); dielectric constant κ 4% high and 24% (8 cases, and 2 with no value); Tauc gap 22% low and 29% (27 cases). Over amorphous materials of all sorts, they were 1% high and 2% for 50 bond lengths, and 1% high and 13% for 53 coordination numbers. Between like materials the Tauc gap did no better than predicting no change. There were too few cases to judge dielectric constant κ. No formation energy or thermal conductivity was compared.", "properties": {"density": {"bar": "met", "least_change_taken_as_resolved": "10%"}, "Young's modulus": {"bar": "missed, with an error in a change of 20%, against a bar of 13% and 44% for predicting no change", "least_change_taken_as_resolved": "22%"}, "refractive index": {"bar": "missed, with an error in a change of 11%, against a bar of 3.5% and 22% for predicting no change", "least_change_taken_as_resolved": "13%"}, "mean bond length": {"bar": "missed, with an error in a change of 2.7% among films, against a bar of 2% and 22% for predicting no change", "least_change_taken_as_resolved": "4%"}, "mean coordination number": {"bar": "missed, with an error in a change of 13% (15% among films), against a bar of 10% and 69% for predicting no change", "least_change_taken_as_resolved": "17%"}}, "failed": {"Tauc gap, between like materials": "an error in a change of 29%, against a bar of 9% and 24% for predicting no change"}}, "atoms_in_the_cell": {"Ge": 5, "Se": 27, "Si": 7, "Te": 61}, "density_g_per_cm3": 5.037, "youngs_modulus_gpa": 16.964, "mean_coordination": 2.42, "mean_bond_length_angstrom": 2.62, "formation_energy_ev_per_atom": -0.003, "refractive_index": 3.993, "tauc_gap_ev": 0.809, "bulk_modulus_gpa": 12.937, "shear_modulus_gpa": 6.619, "hse06_gap_between_levels_at_gamma_ev": 0.652, "failures": ["It gave no response to a field. Its Born charges missed their sum rule by over 0.1 e an atom, as a stalled run's can, and it is left out."], "structure_from_the_learned_potential": {"cubic_cell_side_angstrom": 15.069, "positions_angstrom": {"Ge": [[4.527, 13.183, 14.762], [9.985, 4.435, 14.177], [0.14, 1.017, 4.72], [5.454, 5.207, 1.275], [6.577, 13.014, 12.457]], "Se": [[2.065, 3.116, 10.319], [14.331, 1.296, 2.49], [3.572, 3.392, 7.143], [4.234, 12.51, 12.508], [0.013, 9.82, 4.642], [4.768, 5.618, 14.08], [13.366, 12.731, 1.941], [14.972, 3.046, 5.899], [5.817, 7.037, 8.179], [13.224, 0.198, 14.172], [9.536, 0.815, 12.995], [1.524, 15.026, 8.3], [9.678, 2.237, 9.794], [11.872, 14.66, 4.748], [1.297, 0.156, 12.076], [2.684, 14.503, 0.455], [12.952, 9.881, 12.61], [1.569, 3.489, 14.0], [10.902, 12.658, 14.218], [8.727, 6.252, 13.233], [4.539, 1.947, 12.981], [4.559, 11.24, 1.145], [6.642, 14.251, 14.528], [4.156, 3.203, 1.546], [2.368, 9.501, 14.136], [7.726, 4.706, 1.488], [5.009, 6.877, 2.821]], "Si": [[2.362, 2.132, 12.356], [0.829, 1.19, 10.06], [12.656, 14.826, 2.604], [13.094, 13.05, 14.743], [3.801, 3.578, 14.423], [13.536, 8.501, 3.592], [10.958, 14.94, 14.447]], "Te": [[8.849, 12.505, 2.435], [1.657, 7.722, 1.604], [6.742, 8.932, 11.765], [5.948, 13.2, 5.701], [2.619, 7.061, 5.592], [3.437, 9.543, 10.281], [11.774, 11.452, 7.127], [13.086, 13.753, 10.411], [8.096, 2.764, 14.792], [4.215, 9.561, 7.559], [1.442, 7.443, 12.926], [7.0, 14.47, 10.298], [6.147, 2.227, 4.341], [7.798, 6.796, 3.977], [14.101, 9.396, 6.995], [2.644, 11.769, 6.59], [5.468, 10.297, 4.661], [14.061, 14.023, 5.911], [8.983, 4.747, 9.712], [4.974, 6.223, 10.436], [10.478, 0.68, 1.717], [13.508, 5.184, 12.936], [8.441, 4.552, 6.743], [4.688, 4.607, 5.081], [11.602, 3.201, 12.577], [10.407, 8.185, 13.333], [9.743, 13.488, 7.601], [13.469, 1.697, 9.863], [3.967, 14.82, 9.272], [2.345, 13.468, 2.785], [11.118, 8.042, 9.973], [2.706, 0.452, 4.548], [8.519, 10.983, 8.361], [6.014, 12.141, 8.993], [9.38, 1.934, 7.123], [7.647, 9.019, 5.712], [1.988, 5.49, 7.666], [10.328, 8.782, 1.011], [6.599, 13.909, 3.039], [6.471, 3.886, 10.551], [8.313, 11.038, 12.557], [13.56, 6.104, 4.403], [14.054, 4.571, 9.676], [11.21, 5.247, 1.315], [12.272, 2.693, 6.261], [0.502, 11.467, 8.211], [4.964, 9.294, 14.617], [12.241, 10.659, 9.971], [10.376, 6.924, 5.355], [11.239, 9.351, 4.16], [13.671, 4.385, 0.558], [12.056, 4.983, 7.848], [8.813, 2.895, 4.285], [5.486, 0.853, 7.121], [14.104, 8.652, 1.158], [0.804, 8.759, 10.589], [1.12, 5.656, 3.511], [10.427, 14.2, 10.276], [14.642, 11.62, 13.32], [8.287, 8.044, 9.366], [7.914, 9.962, 1.636]]}}, "structure_relaxed_by_dft": {"cubic_cell_side_angstrom": 15.115, "positions_angstrom": {"Ge": [[4.507, 13.158, 14.71], [10.084, 4.546, 14.287], [0.152, 1.034, 4.603], [5.461, 5.154, 1.317], [6.559, 13.031, 12.425]], "Se": [[2.145, 3.002, 10.229], [14.338, 1.328, 2.404], [3.674, 2.833, 7.136], [4.232, 12.394, 12.484], [15.074, 9.935, 4.776], [4.812, 5.682, 14.157], [13.429, 12.844, 1.757], [15.062, 3.072, 5.777], [5.865, 7.089, 8.34], [13.244, 0.402, 14.125], [9.494, 0.883, 12.942], [1.533, 14.896, 8.354], [9.743, 2.369, 9.886], [11.88, 14.634, 4.637], [1.264, 0.19, 12.118], [2.506, 14.224, 0.367], [13.111, 10.023, 12.757], [1.545, 3.617, 13.894], [11.043, 12.811, 13.986], [8.762, 6.439, 13.527], [4.537, 2.06, 12.949], [4.97, 11.277, 1.072], [6.494, 14.433, 14.383], [4.071, 3.196, 1.481], [2.439, 9.518, 14.365], [7.725, 4.646, 1.492], [4.9, 6.727, 2.945]], "Si": [[2.355, 2.169, 12.342], [0.836, 1.121, 10.041], [12.665, 14.884, 2.501], [13.188, 13.277, 14.625], [3.769, 3.667, 14.414], [13.619, 8.533, 3.724], [10.979, 15.089, 14.341]], "Te": [[9.056, 12.614, 1.882], [1.777, 7.707, 1.906], [6.633, 8.922, 11.962], [6.109, 12.769, 5.179], [2.355, 7.152, 5.94], [3.332, 9.669, 10.295], [11.871, 11.194, 7.163], [13.021, 14.044, 10.423], [8.235, 2.734, 14.696], [4.056, 9.56, 7.632], [1.561, 7.493, 13.052], [6.969, 14.503, 10.28], [6.182, 2.096, 4.196], [7.776, 6.776, 3.931], [14.243, 9.446, 7.168], [2.596, 11.795, 6.587], [5.218, 10.188, 4.525], [14.113, 14.105, 5.776], [9.023, 4.886, 9.847], [4.957, 6.22, 10.623], [10.479, 0.7, 1.61], [13.558, 5.67, 13.284], [8.379, 4.533, 6.921], [4.642, 4.223, 5.116], [11.749, 3.761, 12.441], [10.408, 8.354, 13.502], [9.756, 13.445, 7.43], [13.559, 1.718, 9.7], [3.975, 14.811, 9.415], [2.289, 13.352, 2.776], [11.122, 8.198, 10.544], [2.698, 0.361, 4.419], [8.557, 10.971, 8.463], [6.081, 12.184, 8.917], [9.465, 1.993, 7.189], [7.38, 8.876, 5.706], [2.029, 5.395, 7.945], [10.56, 8.856, 1.405], [6.735, 13.82, 2.732], [6.568, 3.97, 10.784], [8.246, 11.038, 12.687], [13.612, 6.138, 4.488], [14.437, 4.691, 9.447], [11.32, 5.138, 1.445], [12.348, 2.734, 6.232], [0.452, 11.771, 8.24], [5.016, 9.183, 14.726], [12.296, 10.734, 10.163], [10.157, 6.844, 5.561], [11.225, 9.314, 4.266], [13.795, 4.344, 0.578], [12.257, 5.032, 7.833], [8.819, 2.886, 4.376], [5.349, 0.8, 7.224], [14.276, 8.651, 1.303], [0.737, 8.9, 10.827], [1.137, 5.614, 3.761], [10.339, 14.377, 9.998], [14.817, 11.794, 13.358], [8.091, 8.11, 9.507], [8.087, 9.978, 1.631]]}}, "run_times": ["melt and quench on a learned NEP in LAMMPS, and an anneal on PET-MAD-S 1.6, 6 runs (100 atoms): 775 to 831 s each on 4 vCPUs (AMD EPYC).", "r²SCAN+rVV10 relaxation in VASP, 6 runs (100 atoms): 491 to 3,501 s each on 16 vCPUs (AMD EPYC, Intel Xeon).", "r²SCAN response to a field in VASP, with no result, 2 runs: 113 to 9,838 s each on 16 vCPUs (AMD EPYC).", "r²SCAN+rVV10 elastic constants in VASP, 6 runs (100 atoms): 1,067 to 1,916 s each on 16 vCPUs (AMD EPYC, Intel Xeon).", "HSE06 levels in VASP, 4 runs (100 atoms): 156 to 204 s each on 16 vCPUs (AMD EPYC, Intel Xeon).", "r²SCAN optical spectrum in VASP, 4 runs (100 atoms): 441 to 753 s each on 16 vCPUs (AMD EPYC).", "r²SCAN response to a field in VASP, 2 runs (100 atoms): 2,031 to 6,487 s each on 16 vCPUs (AMD EPYC).", "a step, with no result: 345 s on 16 vCPUs (AMD EPYC)."]}